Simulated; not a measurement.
{"formula": "RbHg5Cl11", "space_group": "C2/m", "property": "Bader charges", "method": {"name": "r²SCAN+rVV10, with Bader's analysis of the density", "program": "our DFT code", "known_error": "In our tests on over 100 crystals, our DFT code's and VASP's mean charges of an element differed by 0.01 e in the median, and by about 0.3 e at most, in perchlorates, where our DFT code's match a calculation with all the electrons."}, "notes": ["Sites are numbered by element in the order of the structure's list, and are given only where an element's atoms differ by 0.05 e or more.", "A Bader charge is not an oxidation state: in a salt it's usually smaller, and in an alloy it also counts how the atoms share the space.", "Our own script averages the atoms' charges, and gives any maximum of the density on a bond between two like atoms of a non-metal or metalloid to those atoms.", "The values leave out spin–orbit coupling.", "The remaining notes are on the crystal's structure and ground state.", "The gap of a halide in r²SCAN+rVV10 is typically 25 to 35% too narrow, by our tests."], "structure": {"cell": {"a": 11.562, "b": 13.905, "c": 6.495, "beta": 118.42}, "sites": [["Rb", "2a", 0, 0, 0], ["Hg", "2b", 0, 0.5, 0], ["Hg", "8j", 0.1856, 0.1704, 0.687], ["Cl", "2c", 0, 0, 0.5], ["Cl", "4i", 0.3487, 0, 0.6043], ["Cl", "8j", 0.0766, 0.2226, 0.2966], ["Cl", "8j", 0.2066, 0.3766, 0.9208]], "relaxed_in": "r²SCAN+rVV10", "starting_structure": "a calculated one from the Materials Project"}, "values": {"mean_charges_e": {"Rb": 0.88, "Hg": 0.9, "Cl": -0.49}, "charges_of_unlike_sites_e": {"Cl1": -0.7, "Cl2": -0.45, "Cl3": -0.48, "Cl4": -0.46}, "mean_basin_volumes_Å3": {"Rb": 27.7, "Hg": 21.9, "Cl": 29.1}}, "ground_state": {"method": "r²SCAN+rVV10", "program": "our DFT code", "energy_above_hull_meV_per_atom": 0, "magnetic_order": "none"}, "run_times": {"this_property": ["Our DFT code, r²SCAN+rVV10 single point with Bader charges (17 atoms, 90 k-points): 21 s on 16 vCPUs (Intel Xeon)."]}}